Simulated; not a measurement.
{"formula": "La2Cu4InSn3", "space_group": "P-4m2", "property": "plasma frequency and Fermi velocity", "method": {"name": "r²SCAN", "program": "The DFT code and BoltzTraP2 26.3.1", "known_error": "In our tests on 28 metals, its plasma frequencies missed the measured ones by 13% in the median and were mostly too high, most of all in the magnets Fe and FeSn, at 1.7 and 2.6 times the measured."}, "notes": ["BoltzTraP2 interpolated the bands from 105 irreducible k-points. The sums over the Fermi surface are at 300 K, without spin–orbit coupling. The plasma frequency is Drude's, unscreened. All electrons are taken to have one mean free path λ, which isn't calculated. Correlations that make electrons heavier are left out."], "structure": {"cell": {"a": 4.461, "c": 10.735}, "sites": [["La", "2g", 0, 0.5, 0.2388], ["Cu", "1a", 0, 0, 0], ["Cu", "1b", 0.5, 0.5, 0], ["Cu", "2g", 0, 0.5, 0.6358], ["In", "1c", 0.5, 0.5, 0.5], ["Sn", "1d", 0, 0, 0.5], ["Sn", "2g", 0, 0.5, 0.8735]], "relaxed_in": "r²SCAN", "starting_structure": "a calculated one from the Alexandria database"}, "values": {"plasma_frequency_eV": 4.48, "rms_fermi_velocity_1e5_m_per_s": 6.73, "resistivity_times_mean_free_path_1e-16_ohm_m2": 17.2, "lowest_plasma_frequency_eV": 3.31, "highest_plasma_frequency_eV": 4.96, "resistivity_times_mean_free_path_along_best_axis_1e-16_ohm_m2": 14.4, "resistivity_times_mean_free_path_along_worst_axis_1e-16_ohm_m2": 28.9}, "ground_state": {"method": "r²SCAN", "program": "dft", "energy_above_hull_meV_per_atom": 0, "magnetic_order": "none"}, "notes_on_the_results": {"notes": ["The plasma frequency is 4.96 eV in the ab plane and 3.31 along c, with a root mean square of 4.48. On their own k-mesh, these sums have 0.36 states per eV and atom at the Fermi level.", "The resistivity times λ is 14.4 × 10⁻¹⁶ Ω m² in the ab plane and 28.9 along c, with a harmonic mean of 17.2."]}, "run_times": {"this_property": ["r²SCAN single point with band energies (10 atoms, 200 k-points, bands at 50 k-points): 30 s on 4 vCPUs (AMD EPYC).", "r²SCAN single point with band energies, 2 runs (10 atoms, 200 k-points): 15 s (bands at 105 k-points) and 41 s (bands at 320 k-points) on 16 vCPUs (AMD EPYC).", "BoltzTraP2, band interpolation and Boltzmann transport, 2 runs (10 atoms, 5 bands): 5 s (50 irreducible k-points) and 6 s (105 irreducible k-points) on 4 vCPUs (AMD EPYC).", "Together these used 18 vCPU-minutes."]}}